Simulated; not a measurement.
{"formula": "HoCuAl", "space_group": "P-62m", "property": "plasma frequency and Fermi velocity", "method": {"name": "r²SCAN", "program": "Our DFT code and BoltzTraP2 26.3.1", "known_error": "In our tests on 28 metals, its plasma frequencies missed the measured ones by 13% in the median and were mostly too high, most of all in the magnets Fe and FeSn, at 1.7 and 2.6 times the measured."}, "notes": ["BoltzTraP2 interpolated the bands from 680 irreducible k-points. The sums over the Fermi surface are at 300 K, without spin–orbit coupling. The plasma frequency is Drude's, unscreened. All electrons are taken to have one mean free path λ, which isn't calculated. Correlations that make electrons heavier are left out.", "The remaining notes are on the crystal's structure and ground state.", "Ho is calculated as trivalent, with its 4f electrons held in the core, so their moment and levels are left out. Its PAW file is pslibrary's, regenerated with an added f projector that was set by agreement with VASP."], "caution": "The crystal's structure or ground state is in some doubt; see the notes after the results.", "structure": {"cell": {"a": 6.976, "c": 3.968}, "sites": [["Ho", "3f", 0.4153, 0, 0], ["Cu", "1a", 0, 0, 0], ["Cu", "2d", "1/3", "2/3", 0.5], ["Al", "3g", 0.7655, 0, 0.5]], "relaxed_in": "r²SCAN", "starting_structure": "a calculated one from the Materials Project"}, "values": {"plasma_frequency_eV": 3.91, "rms_fermi_velocity_1e5_m_per_s": 4.24, "resistivity_times_mean_free_path_1e-16_ohm_m2": 14.6, "lowest_plasma_frequency_eV": 3.57, "highest_plasma_frequency_eV": 4.52, "resistivity_times_mean_free_path_along_best_axis_1e-16_ohm_m2": 11.3, "resistivity_times_mean_free_path_along_worst_axis_1e-16_ohm_m2": 17.0}, "ground_state": {"method": "r²SCAN", "program": "our DFT code", "energy_above_hull_meV_per_atom": 0, "magnetic_order_without_4f_moments": "none"}, "notes_on_the_results": {"notes": ["The plasma frequency is 3.57 eV in the ab plane and 4.52 along c, with a root mean square of 3.91. On their own k-mesh, these sums have 0.60 states per eV and atom at the Fermi level.", "The resistivity times λ is 17.0 × 10⁻¹⁶ Ω m² in the ab plane and 11.3 along c, with a harmonic mean of 14.6.", "The remaining notes are on the crystal's structure and ground state.", "Learned potentials relaxed some other structures of this formula and put them higher, and DFT didn't calculate them, so one may still be lower."]}, "run_times": {"this_property": ["Our DFT code, r²SCAN single point with band energies (9 atoms, 360 k-points, bands at 56 k-points): 20 s on 4 vCPUs (AMD EPYC).", "Our DFT code, r²SCAN single point with band energies, 6 runs (9 atoms, 360 k-points): from 13 s (bands at 252 k-points) to 27 s (bands at 680 k-points) on 16 vCPUs (AMD EPYC), summing to 1.8 min.", "BoltzTraP2, band interpolation and Boltzmann transport, 4 runs (9 atoms, 7 bands): from 5 s (56 irreducible k-points) to 12 s (680 irreducible k-points) on 4 vCPUs (Intel Xeon), summing to 30 s.", "Together these used 31 vCPU-minutes."]}}